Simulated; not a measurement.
{"formula": "C16H19IO3S", "space_group": "P-1", "property": "spin–orbit splittings at the band edges", "method": {"name": "r²SCAN with spin–orbit coupling", "program": "dft", "known_error": "In our tests on 11 semiconductors with no atom heavier than tellurium, r²SCAN's split-off energies were typically 5% under the measured ones (in Carrier and Wei, arXiv:cond-mat/0403409), while its gaps are usually too narrow, and its spin splittings have had only one test against measurement (Sakano et al., arXiv:1205.3005)."}, "notes": ["The bands, and so the gap, were made self-consistent with spin–orbit coupling, with no atom moved.", "The crystal has an inversion, which with time reversal keeps every level twofold, so no band's spins are split.", "Coordinates of k are in the reciprocal axes of the conventional cell.", "The remaining notes are on the crystal's structure and ground state.", "In a crystal of molecules, the gap in r²SCAN+rVV10 was typically 35 to 45% narrower than by G₀W₀ in our tests."], "structure": {"cell": {"a": 6.702, "b": 8.43, "c": 14.056, "alpha": 102.81, "beta": 99.87, "gamma": 90.95}, "sites": [["C", "2i", 0.0385, 0.213, 0.4225], ["C", "2i", 0.0542, 0.3589, 0.8017], ["C", "2i", 0.0758, 0.2618, 0.1061], ["C", "2i", 0.0873, 0.7506, 0.0906], ["C", "2i", 0.0878, 0.0347, 0.3894], ["C", "2i", 0.0995, 0.3299, 0.9556], ["C", "2i", 0.1134, 0.7302, 0.1911], ["C", "2i", 0.1128, 0.8181, 0.9384], ["C", "2i", 0.12, 0.4211, 0.7215], ["C", "2i", 0.1895, 0.3388, 0.0532], ["C", "2i", 0.1986, 0.8271, 0.0365], ["C", "2i", 0.2281, 0.3192, 0.477], ["C", "2i", 0.254, 0.0223, 0.3267], ["C", "2i", 0.3935, 0.4216, 0.0965], ["C", "2i", 0.3944, 0.3034, 0.4144], ["C", "2i", 0.4455, 0.1258, 0.3824], ["H", "2i", 0.0287, 0.7427, 0.6428], ["H", "2i", 0.0042, 0.3924, 0.6549], ["H", "2i", 0.0486, 0.0394, 0.652], ["H", "2i", 0.0769, 0.7787, 0.5303], ["H", "2i", 0.1364, 0.2659, 0.1833], ["H", "2i", 0.1429, 0.9861, 0.4545], ["H", "2i", 0.1509, 0.5532, 0.7453], ["H", "2i", 0.1901, 0.4466, 0.498], ["H", "2i", 0.1989, 0.0594, 0.2571], ["H", "2i", 0.2618, 0.3674, 0.7064], ["H", "2i", 0.2871, 0.2817, 0.5458], ["H", "2i", 0.3443, 0.8899, 0.0695], ["H", "2i", 0.3462, 0.3532, 0.3487], ["H", "2i", 0.4015, 0.5458, 0.086], ["H", "2i", 0.4315, 0.4262, 0.1757], ["H", "2i", 0.4382, 0.885, 0.6639], ["H", "2i", 0.4685, 0.6255, 0.5437], ["H", "2i", 0.5104, 0.3569, 0.0606], ["H", "2i", 0.507, 0.0817, 0.4486], ["O", "2i", 0.1839, 0.396, 0.8901], ["O", "2i", 0.3262, 0.7318, 0.3655], ["O", "2i", 0.4934, 0.8181, 0.2387], ["S", "2i", 0.3161, 0.8144, 0.2849], ["I", "2i", 0.2729, 0.9331, 0.8535]], "relaxed_in": "r²SCAN+rVV10", "starting_structure": "a measured one from the Crystallography Open Database"}, "values": {"r²SCAN_gap_without_the_coupling_eV": 3.29, "r²SCAN_gap_with_the_coupling_eV": 3.27, "valence_top_at": "zone-boundary point k = (0, 0, 0.5)", "conduction_bottom_at": "zone-boundary point k = (0, 0, 0.5)", "valence_spin_splitting_meV": 0, "valence_spin_splitting_coefficient_α_eV_Å": 0, "conduction_spin_splitting_meV": 0, "conduction_spin_splitting_coefficient_α_eV_Å": 0}, "ground_state": {"method": "r²SCAN+rVV10", "program": "dft", "energy_above_hull_meV_per_atom": 161, "magnetic_order": "none"}, "notes_on_the_results": {"notes": ["Without the coupling, neither edge is a threefold level that lies clear of the other bands, so no split-off energy is given."]}, "run_times": {"this_property": ["r²SCAN single point, 2 runs (80 atoms): 24 s (18 k-points) and 34 s (60 k-points) on 16 vCPUs (Intel Xeon).", "r²SCAN single point with band energies, 2 runs (80 atoms, 18 k-points): 44 s (bands at 45 k-points) and 47 s (bands at 95 k-points) on 16 vCPUs.", "r²SCAN+SOC single point with band energies (80 atoms, 18 k-points, with a search for the band edges over many further k-points): 82 s on 16 vCPUs (Intel Xeon).", "Together these used 62 vCPU-minutes."]}}